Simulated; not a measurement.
{"formula": "C20H20I2N8", "space_group": "P-1", "property": "electric field gradients and quadrupole couplings", "method": {"name": "r²SCAN+rVV10", "program": "dft", "known_error": "In our tests on 74 crystals, 83 quadrupole couplings of various elements lay typically 10% from the measured ones, and within 25% four times in five, though small ones can be far off."}, "notes": ["The gradients are for atoms at rest. Vzz is the tensor's principal value of largest size. A coupling is the size of eQVzz/h, for the isotope's tabulated quadrupole moment Q (Stone, IAEA, INDC(NDS)-0833, 2021). A site's number counts its element's sites in the structure's order.", "Spin–orbit coupling is left out, which can move the gradients at and beside I. In our tests it moved some heavy elements' by next to nothing, and Bi's in Bi₂Se₃ by over half.", "Our tests had no ²H, and no ¹⁴N in a molecule. Where water or a CH₃, NH₃ or NH₄ group turns, a measured coupling is an average, and can be far smaller.", "The remaining notes are on the crystal's structure and ground state.", "In a crystal of molecules, the gap in r²SCAN+rVV10 was typically 35 to 45% narrower than by G₀W₀ in our tests."], "caution": "Some of these results are doubtful; see the notes after them.", "values": {"sites": {"C1": {"Vzz_1e21_V_per_m2": 2.61, "asymmetry": 0.63}, "C2": {"Vzz_1e21_V_per_m2": 0.9, "asymmetry": 0.62}, "C3": {"Vzz_1e21_V_per_m2": -1.3, "asymmetry": 0.28}, "C4": {"Vzz_1e21_V_per_m2": 3.67, "asymmetry": 0.38}, "C5": {"Vzz_1e21_V_per_m2": 2.6, "asymmetry": 0.62}, "C6": {"Vzz_1e21_V_per_m2": 2.51, "asymmetry": 0.22}, "C7": {"Vzz_1e21_V_per_m2": 3.65, "asymmetry": 0.38}, "C8": {"Vzz_1e21_V_per_m2": -2.06, "asymmetry": 0.05}, "C9": {"Vzz_1e21_V_per_m2": 0.85, "asymmetry": 0.71}, "C10": {"Vzz_1e21_V_per_m2": -0.78, "asymmetry": 0.96}, "H1": {"Vzz_1e21_V_per_m2": 2.74, "asymmetry": 0.03, "isotope": "2H", "quadrupole_coupling_size_MHz": 0.189, "highest_NQR_line_MHz": 0.143}, "H2": {"Vzz_1e21_V_per_m2": 2.82, "asymmetry": 0.05, "isotope": "2H", "quadrupole_coupling_size_MHz": 0.195, "highest_NQR_line_MHz": 0.149}, "H3": {"Vzz_1e21_V_per_m2": 2.76, "asymmetry": 0.03, "isotope": "2H", "quadrupole_coupling_size_MHz": 0.191, "highest_NQR_line_MHz": 0.145}, "H4": {"Vzz_1e21_V_per_m2": 2.76, "asymmetry": 0.06, "isotope": "2H", "quadrupole_coupling_size_MHz": 0.191, "highest_NQR_line_MHz": 0.146}, "H5": {"Vzz_1e21_V_per_m2": 2.76, "asymmetry": 0.03, "isotope": "2H", "quadrupole_coupling_size_MHz": 0.191, "highest_NQR_line_MHz": 0.145}, "H6": {"Vzz_1e21_V_per_m2": 2.96, "asymmetry": 0.19, "isotope": "2H", "quadrupole_coupling_size_MHz": 0.205, "highest_NQR_line_MHz": 0.163}, "H7": {"Vzz_1e21_V_per_m2": 2.78, "asymmetry": 0.06, "isotope": "2H", "quadrupole_coupling_size_MHz": 0.192, "highest_NQR_line_MHz": 0.147}, "H8": {"Vzz_1e21_V_per_m2": 2.82, "asymmetry": 0.04, "isotope": "2H", "quadrupole_coupling_size_MHz": 0.195, "highest_NQR_line_MHz": 0.148}, "H9": {"Vzz_1e21_V_per_m2": 2.78, "asymmetry": 0.03, "isotope": "2H", "quadrupole_coupling_size_MHz": 0.192, "highest_NQR_line_MHz": 0.146}, "H10": {"Vzz_1e21_V_per_m2": 2.86, "asymmetry": 0.19, "isotope": "2H", "quadrupole_coupling_size_MHz": 0.198, "highest_NQR_line_MHz": 0.158}, "N1": {"Vzz_1e21_V_per_m2": -7.82, "asymmetry": 0.09, "isotope": "14N", "quadrupole_coupling_size_MHz": 3.87, "highest_NQR_line_MHz": 2.99}, "N2": {"Vzz_1e21_V_per_m2": -8.74, "asymmetry": 0.34, "isotope": "14N", "quadrupole_coupling_size_MHz": 4.32, "highest_NQR_line_MHz": 3.61}, "N3": {"Vzz_1e21_V_per_m2": -7.87, "asymmetry": 0.08, "isotope": "14N", "quadrupole_coupling_size_MHz": 3.89, "highest_NQR_line_MHz": 3.0}, "N4": {"Vzz_1e21_V_per_m2": -6.17, "asymmetry": 0.52, "isotope": "14N", "quadrupole_coupling_size_MHz": 3.05, "highest_NQR_line_MHz": 2.68}, "I": {"Vzz_1e21_V_per_m2": 133, "asymmetry": 0.01, "Vzz_axis": "towards a neighbouring C", "isotope": "127I", "quadrupole_coupling_size_MHz": 2219, "highest_NQR_line_MHz": 666}}}, "structure": {"cell": {"a": 5.624, "b": 6.144, "c": 16.104, "alpha": 97.1, "beta": 89.76, "gamma": 102.57}, "sites": [["C", "2i", 0.0245, 0.0823, 0.0821], ["C", "2i", 0.0513, 0.167, 0.1734], ["C", "2i", 0.1089, 0.5178, 0.652], ["C", "2i", 0.1226, 0.5955, 0.3801], ["C", "2i", 0.1184, 0.8359, 0.9728], ["C", "2i", 0.1646, 0.2937, 0.4442], ["C", "2i", 0.1898, 0.7346, 0.6293], ["C", "2i", 0.2489, 0.4223, 0.7038], ["C", "2i", 0.2503, 0.6551, 0.9433], ["C", "2i", 0.3694, 0.343, 0.7496], ["H", "2i", 0.0058, 0.9722, 0.7896], ["H", "2i", 0.0567, 0.7086, 0.8091], ["H", "2i", 0.1276, 0.5078, 0.91], ["H", "2i", 0.1974, 0.7667, 0.3676], ["H", "2i", 0.2416, 0.2436, 0.1908], ["H", "2i", 0.2189, 0.0641, 0.5185], ["H", "2i", 0.3689, 0.8336, 0.65], ["H", "2i", 0.3352, 0.6039, 0.9961], ["H", "2i", 0.3923, 0.7138, 0.8995], ["H", "2i", 0.4556, 0.3028, 0.5188], ["N", "2i", 0.0584, 0.8282, 0.5824], ["N", "2i", 0.1401, 0.9205, 0.0536], ["N", "2i", 0.2576, 0.5051, 0.4268], ["N", "2i", 0.3032, 0.1991, 0.4897], ["I", "2i", 0.4273, 0.7744, 0.1716]], "relaxed_in": "r²SCAN+rVV10", "starting_structure": "a measured one from the Crystallography Open Database"}, "ground_state": {"method": "r²SCAN+rVV10", "program": "dft", "energy_above_hull_meV_per_atom": 294, "magnetic_order": "none"}, "notes_on_the_results": {"notes": ["By Löwdin's projections, I's p orbital along the axis of Vzz holds 0.96 electrons, and the two across it 1.91 each on average. These counts move charge from anions to cations, so they compare only between sites with like neighbours, and to about 0.03 electron. In our tests such counts followed large changes of a gradient, but not always those of about 10%.", "Where the asymmetry is near 1, Vzz's sign and axis say little."]}, "run_times": {"this_property": ["r²SCAN+rVV10 single point with electric field gradients (50 atoms, 84 k-points): 37 s on 16 vCPUs (Intel Xeon).", "r²SCAN+rVV10 single point (50 atoms, 84 k-points): 34 s on 16 vCPUs (AMD EPYC).", "Together these used 19 vCPU-minutes."]}}